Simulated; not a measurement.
{"formula": "KBa2Ni2F9", "space_group": "R3m", "property": "relaxed structure and formation energy", "method": {"name": "r²SCAN+U (U = 2.4 eV on Ni)", "program": "dft", "known_error": "On oxides and halides with a U in our tests, it missed measured formation enthalpies by 0.03 eV per atom and volumes by 1% on average. Its competing phases and elements may have used any of our builds. Put on one zero, their energies agreed within 0.13 meV per atom in nine of ten, but about one magnetic run in fifty ended in another state."}, "notes": ["A learned potential took the relaxation's first steps, and DFT finished it. No distortion of lower symmetry was looked for, except any that an order of spins or orbitals brings, so the crystal may be unstable against one.", "The hull is built from a list of measured and predicted phases of these elements, in the same method. Most of those were relaxed by a learned potential and then loosely by DFT, which in a few left the potential's cell as it was.", "The energies of the metals with a U, and of O₂, F₂ and Cl₂, each have a shift that is fitted to measured formation enthalpies.", "In our tests on fluorides of Cr and Co, the method favoured the metal's higher valence by about 0.2 eV per metal atom, which bears on the energy above the hull.", "A label such as Ba1 counts that element's sites, in the structure's order.", "The formation energy is relative to bcc K, bcc Ba, Ni's fitted energy and F₂'s fitted energy.", "Our list of phases has no other structure of this formula, so none was compared.", "The relaxed crystal is itself among the listed phases, one from the Materials Project.", "In our tests on five chlorides and bromides, the gap in r²SCAN with a U was up to 1.5 eV too narrow. We have tested no fluoride, whose gap may be several eV too narrow.", "r²SCAN+U can choose the wrong magnetic order, or give one to a crystal that really has none."], "values": {"formation_energy_eV_per_atom": -3.249, "energy_above_hull_meV_per_atom": 9, "band_gap_eV": 5.24, "gap_is_direct": false, "least_direct_gap_eV": 5.27, "density_g_per_cm3": 5.04, "volume_Å3_per_atom": 14.17, "magnetic_order": "ferrimagnetic", "kind_of_order_is_decided_in_this_method": true, "net_moment_μB_per_formula_unit": 0.0, "dimensions_of_bonding": 3, "is_polar": true, "nearest_neighbours_Å": {"Ni–F": 1.95, "Ba–F": 2.65, "K–F": 2.76}, "neighbours": {"K": "12 F (3 at 2.76, 6 at 2.89 and 3 at 3.06 Å) [KF₁₂ anticuboctahedron]", "Ba1": "12 F (3 at 2.71, 3 at 2.75 and 6 at 2.88 Å) [BaF₁₂ cuboctahedron]", "Ba2": "12 F (3 at 2.65, 6 at 2.91 and 3 at 3.06 Å) [BaF₁₂ anticuboctahedron]", "Ni1 and Ni2": "6 F at 1.95 to 2.07 Å [NiF₆ octahedron, angles 86 to 98°]", "F1": "1 Ni at 1.95 Å, 2 Ba at 2.65 and 2.71 Å and 2 K at 2.89 Å", "F2": "2 Ni at 2.06 and 2.07 Å (176° apart), 3 Ba (2 at 2.88 and 1 at 3.06 Å) and 1 K at 3.06 Å", "F3": "1 Ni at 1.96 Å, 3 Ba (1 at 2.75 and 2 at 2.91 Å) and 1 K at 2.76 Å"}, "shortest_distances_of_other_pairs_Å": {"Ba–Ni": 3.54, "K–Ni": 3.55, "K–Ba": 3.77}, "lowest_mixture_of_other_formulas": [{"formula": "Ba6Ni7F26", "space_group": "Immm", "share_of_atoms": 0.398, "formation_energy_eV_per_atom": -3.204, "structure_is_by_analogy": true}, {"formula": "KNiF3", "space_group": "Pm-3m", "share_of_atoms": 0.357, "formation_energy_eV_per_atom": -2.675, "structure_is_from": "the Materials Project"}, {"formula": "BaF2", "space_group": "Fm-3m", "share_of_atoms": 0.245, "formation_energy_eV_per_atom": -4.197, "structure_is_from": "the Materials Project"}], "energy_above_that_mixture_meV_per_atom": 9}, "structure": {"cell": {"a": 5.754, "c": 20.759}, "sites": [["K", "3a", 0, 0, 0], ["Ba", "3a", 0, 0, 0.2134], ["Ba", "3a", 0, 0, 0.4195], ["Ni", "3a", 0, 0, 0.6058], ["Ni", "3a", 0, 0, 0.8211], ["F", "9b", 0.1624, 0.8376, 0.3183], ["F", "9b", 0.1635, 0.8365, 0.5441], ["F", "9b", 0.1696, 0.8304, 0.7737]], "relaxed_in": "r²SCAN+U (U = 2.4 eV on Ni)", "before_relaxation": {"source": "a calculated one from the Alexandria database", "space_group": "R3m", "cell": {"a": 5.836, "c": 21.079}, "sites": [["K", "3a", 0, 0, 0], ["Ba", "3a", 0, 0, 0.2129], ["Ba", "3a", 0, 0, 0.4182], ["Ni", "3a", 0, 0, 0.6054], ["Ni", "3a", 0, 0, 0.8209], ["F", "9b", 0.1626, 0.8374, 0.3173], ["F", "9b", 0.1633, 0.8367, 0.5436], ["F", "9b", 0.1691, 0.8309, 0.7739]]}}, "notes_on_the_results": {"notes": ["Through its 12 F, Ba1 shares faces with 4 Ba and 6 Ni, and corners with 6 Ba. Through its 12 F, Ba2 shares faces with 4 Ba and 4 Ni, and corners with 6 Ba and 3 Ni. Through its 6 F, Ni1 shares faces with 4 Ba, and corners with 3 Ba and 3 Ni (Ni–F–Ni 176°). Through its 6 F, Ni2 shares faces with 6 Ba, and corners with 3 Ni (Ni–F–Ni 176°). That count leaves out K.", "Its opposed Ni moments are equal, as in an antiferromagnet, and it counts as ferrimagnetic only because no symmetry relates their sites.", "Occupations of the d shells' natural orbitals, out of 1 for each spin, with U = 2.4 eV on Ni: Ni1, majority 1.00 × 5 and minority 1.00 × 3, 0.11 × 2; Ni2, majority 1.00 × 5 and minority 1.00 × 3, 0.11 × 2.", "The band gap runs from the top of the valence bands at the zone-boundary point k = (0.5, 0, 0.5) in the spin of the negative moments to the bottom of the conduction bands at the zone-boundary point k = (0.5, 0, 0.5) in the other. The least direct gap within one spin lies at the zone-boundary point k = (0.5, 0, 0.5). Here k is in the reciprocal axes of the conventional cell."]}, "run_times": {"relaxation_and_ground_state": ["The learned potential PET-OMat, first guess at the structure, which DFT may not use (14 atoms): 8 s on 4 vCPUs (Intel Xeon).", "r²SCAN+U single point, 8 runs: from 14 s (14 atoms, 4×4×4 k-mesh, light settings) to 61 s (14 atoms, 196 k-points, spin-polarised) on 4 vCPUs (Intel Xeon), summing to 4.8 min.", "r²SCAN+U single point, 5 runs (28 atoms, spin-polarised): from 11 s to 27 s (both of those: 32 k-points, light settings) on 16 vCPUs (Intel Xeon), summing to 92 s.", "r²SCAN+U relaxation (14 atoms, 4×4×4 k-mesh, spin-polarised, 5 steps): 18 s on 16 vCPUs (Intel Xeon).", "r²SCAN+U single point with band energies, 3 runs (14 atoms, 196 k-points, spin-polarised): from 19 s (bands at 11 k-points) to 37 s (bands at 49 k-points) on 16 vCPUs (Intel Xeon), summing to 83 s.", "Together these used 71 vCPU-minutes."]}}